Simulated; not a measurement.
{"formula": "YTh2B6C3", "space_group": "P6/mmm", "property": "orbital make-up of the electronic states", "method": {"name": "r²SCAN, with Löwdin's projections of the states", "program": "our DFT code", "known_error": "In our tests on 61 crystals, our DFT code and VASP agreed within 0.05 eV on a centre and 1 point on a share nine times in ten, but another choice of orbitals often changes a share by 10 to 60% of itself, and typically moves a centre by 0.1 eV, or by 0.3 for an early metal's d and 0.7 for a metal's p."}, "notes": ["Our DFT code projects the states on free atoms' orbitals, made orthogonal by Löwdin's method, and our own script averages over energy, so counts and shares are approximate.", "A shell's centre is the mean energy of the middle 80% of its filled states, over all its element's atoms, and its marks are the means around their 10% and 90% points. Its count includes its share of the bonds, so a formally empty shell has one too.", "Energies are from the Fermi level, and states are counted down to −12 eV, or −17 for Y 4d, Th 6d, B 2p and C 2p. A shell may have gaps between its marks, so its centre is a mean and needn't be a level. Weight in a distant band can pull a mark far out, and the centre too.", "Densities of states are of both spins, and are converged to about 5%, except beside narrow peaks and in dips. Those at the Fermi level are averaged over about 0.1 eV, so beside a steep edge they take in its tail.", "The rest of the states lies in shells that aren't named, such as most elements' outer s, or in no orbital, as between the atoms. Most metals' empty p shells aren't projected on, so their neighbours' counts and shares take in part of that weight.", "The d shells of Y and Th are wide enough to take in part of the neighbours' states, so their weight in the filled states and at the Fermi level can be too high.", "The f shell of Th is empty in the free atom, so its count is mixed in from other states, and its weight in the filled states and at the Fermi level depends much on the projection.", "These states are calculated without spin–orbit coupling, which would split Th 5f and Th 6d."], "structure": {"cell": {"a": 6.678, "c": 3.697}, "sites": [["Y", "1a", 0, 0, 0], ["Th", "2c", "1/3", "2/3", 0], ["B", "6k", 0.2764, 0, 0.5], ["C", "3g", 0.5, 0, 0.5]], "relaxed_in": "r²SCAN", "starting_structure": "a calculated one, made by putting other elements into a structure from the Materials Project or the Crystallography Open Database and relaxing it with the learned potential PET-OMat"}, "values": {"filled_shells": {"Y 4d": {"electrons_per_atom": 2.0, "centre_eV": -3.71, "lower_mark_eV": -9.0, "upper_mark_eV": -0.7}, "Th 6d": {"electrons_per_atom": 2.2, "centre_eV": -4.16, "lower_mark_eV": null, "upper_mark_eV": -1.0}, "Th 5f": {"electrons_per_atom": 0.6, "centre_eV": -2.1, "lower_mark_eV": -6.2, "upper_mark_eV": -0.3}, "B 2p": {"electrons_per_atom": 2.3, "centre_eV": -4.71, "lower_mark_eV": -9.9, "upper_mark_eV": -1.4}, "C 2p": {"electrons_per_atom": 3.2, "centre_eV": -4.98, "lower_mark_eV": -9.6, "upper_mark_eV": -1.6}}, "states_at_the_fermi_level_per_eV_per_atom": 0.23, "mean_states_per_eV_per_atom_in_ranges_from_the_fermi_level": {"−1.5 to 0 eV": 0.23, "−0.3 to 0 eV": 0.2, "0 to 0.3 eV": 0.21, "0 to 1.5 eV": 0.29}, "shares_at_the_fermi_level_percent": {"B 2p": 23, "Th 5f": 20, "C 2p": 20, "Th 6d": 15, "Y 4d": 14, "the rest": 8}, "states_at_the_fermi_level_per_eV_per_atom_of_its_element": {"Y 4d": 0.39, "Th 6d": 0.2, "Th 5f": 0.28, "B 2p": 0.11, "C 2p": 0.18}}, "ground_state": {"method": "r²SCAN", "program": "our DFT code", "energy_above_hull_meV_per_atom": 0, "magnetic_order": "none"}, "notes_on_the_results": {"notes": ["Part of Th 6d lies far down, among the s bands, which pull its lower mark down to −12.0 eV, so that isn't given as a value.", "Within 1.5 eV of the Fermi level the density of states, per eV and atom and averaged over about 0.1 eV, is highest (0.46) at +0.95 eV. Within 1.5 eV of the Fermi level it is lowest (0.16) at +0.35 eV."]}, "run_times": {"this_property": ["Our DFT code, r²SCAN single point with density of states (12 atoms, 360 k-points, 2,592-point k-mesh for the density of states): 11 s on 16 vCPUs (Intel Xeon)."]}}